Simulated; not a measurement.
{"formula": "Sr3CuFe2O9", "space_group": "P-3m1", "property": "magnetic ground state among collinear orders", "method": {"name": "r²SCAN+U (U = 3 eV on Cu and 2.5 eV on Fe)", "program": "dft", "known_error": "On oxides and halides with a U in our tests, it told rightly whether a magnet has a net moment or is an antiferromagnet in 158 of 184, missed measured ordered moments by 0.3 μB on average, and gave an order to 10 of 11 that really have none. Its competing phases and elements may have used any of our builds. Put on one zero, their energies agreed within 0.13 meV per atom in nine of ten, but about one magnetic run in fifty ended in another state."}, "notes": ["The moments are spins alone, and a site's is that within a sphere whose radius is about 0.4 of its atom's shortest bond.", "Moments that are too large can reverse the polarisation's sign, as they do in iron."], "caution": "Some of these results are doubtful; see the notes after them.", "structure": {"cell": {"a": 5.442, "c": 6.677}, "sites": [["Sr", "1a", 0, 0, 0], ["Sr", "2d", "1/3", "2/3", 0.336], ["Cu", "1b", 0, 0, 0.5], ["Fe", "2d", "1/3", "2/3", 0.8298], ["O", "3e", 0.5, 0, 0], ["O", "6i", 0.1707, 0.8293, 0.6735]], "relaxed_in": "r²SCAN+U (U = 3 eV on Cu and 2.5 eV on Fe)", "starting_structure": "a calculated one from the Alexandria database"}, "values": {"magnetic_order": "ferrimagnetic", "kind_of_order_is_decided_in_this_method": true, "net_moment_μB_per_formula_unit": 6.09, "magnetisation_T": 0.41, "site_moments_μB": {"Cu": -0.82, "Fe": 3.15}, "spin_polarisation_at_fermi_level_percent": -25, "list_of_orders": [{"order": "spins opposed in none of the Cu–Fe pairs at 3.76 Å, all of the Fe–Fe pairs at 3.83 Å, all of the Cu–Fe pairs at 3.87 Å and none of the Fe–Fe pairs at 5.49 Å", "energy_meV_per_magnetic_atom": -6.0}, {"order": "parallel spins (0.4 μB on Cu)", "energy_meV_per_magnetic_atom": 0}, {"order": "the ground state's order (spins opposed in all of the Cu–Fe pairs at 3.76 Å, none of the Fe–Fe pairs at 3.83 Å, all of the Cu–Fe pairs at 3.87 Å and none of the Fe–Fe pairs at 5.49 Å)", "energy_meV_per_magnetic_atom": 4.2}, {"order": "spins opposed in all of the Cu–Fe pairs at 3.76 Å, all of the Fe–Fe pairs at 3.83 Å, all of the Cu–Fe pairs at 3.87 Å and none of the Fe–Fe pairs at 5.49 Å (0.6 μB on Cu)", "energy_meV_per_magnetic_atom": 116}]}, "ground_state": {"method": "r²SCAN+U", "program": "dft", "energy_above_hull_meV_per_atom": 57}, "notes_on_the_results": {"notes": ["By their coarse meshes of k-points, the list's energies can be several meV off.", "The polarisation is averaged over about 0.1 eV, and is negative since it favours the minority spin.", "Spins are opposed in all of the Cu–Fe pairs at 3.84 Å and in none of the Fe–Fe pairs at 3.88 Å. The pairs that O bridges at over 140° are Cu–O–Fe at 3.84 Å (178°), all opposed; and Fe–O–Fe at 3.88 Å (180°), all parallel.", "This is the lowest state found from 16 collinear starts. The list's distances and energies, per Cu or Fe atom, are from rougher runs with fewer k-points, on the structure relaxed from parallel spins. With the two compared states relaxed and with the full k-points, this state lies 28 meV per Cu or Fe atom below parallel spins. The order that is lowest in the list ends 9.1 meV per Cu or Fe atom above this one. The list leaves out further states, from +8.6 up.", "This order ends lower than in the list, after a relaxation that strains the crystal by up to 1.8% and shifts atoms by up to 0.10 Å.", "The electrons with a U may settle in several states, and this is the lowest that a search found in this cell. A run that starts from free atoms' orbitals, with high parallel spins, ends instead in another metallic state. That lies 2 meV per atom above the lowest state that a search of the orbitals finds, with both on a starting guess that a learned potential had relaxed and DFT hadn't.", "It isn't a half-metal: the minority spin has a gap of 1.74 eV, but the Fermi level lies 0.21 eV below it.", "The crystal comes out as a metal with its U, which suits insulators: a U favours moments, and an order of charges or orbitals that would open a gap can be missed."]}}